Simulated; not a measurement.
{"series": "the O vacancy in a stack of amorphous HfO₂ on amorphous InGaZn₄O₇, by its depth at interface 2, amorphous InGaZn₄O₇ over amorphous HfO₂", "what_changes": "its depth, and with it the local bonds and strain, and the potential of any built-in field, which in a glass is an accident of this small cell", "about": "These values are gathered from the members' own records, and the series may have further members that aren't given here. A pair of members is compared in the methods that have both. The methods disagree on it if two put it in opposite orders, each by more than any stated margin, and it's otherwise too close to tell if one is within that margin. Signs are counted likewise. A percentage is null where the mean size is within the margin. Agreement between methods doesn't show that they're right.", "quantities": [{"quantity": "the level +2/0, in eV over the valence edge of amorphous InGaZn₄O₇", "methods_and_checks": ["Plane-wave PAW DFT, with waves that fade out about a cutoff of 510 eV and end at 561, the one k-point (¼, ¼, ¼) and 0.01 eV of Gaussian smearing. The meta-GGA r²SCAN and the screened hybrid HSE06 each relaxed all the atoms, at a fixed lattice. Each cell is a periodic stack of 200 to 350 atoms or so, and a charge's images are corrected for in a model of layered dielectrics. Each charge has the lowest form that a search found near that site with the charge kept at the defect. Where a level lies outside the stack's gap, one of its charges is only metastable, and may lie several eV over a form that gives its carrier to the bands. A layer's band edges are calculated apart, in the same functional on a k-mesh, and lined up by the potential at its inner atoms. They are the bulk material's, and lack a thin layer's confinement, though a monolayer's are those of the lone sheet. A crystal's have r²SCAN's shift from spin–orbit coupling, which nothing else has, and a glass's lie in the tails of its bands. Against 10 measured levels of dangling bonds at Si and SiC under SiO₂, HSE06 was 0.58 eV off on average (28% of the gap). That failed our check, as it did no better between like cases than predicting no change. On Si its +1/0 levels were on average 0.31 eV too low (28%), and its 0/−1 levels 0.13 eV too high (12%). On SiC those of a C adatom over a second-layer C, which may not be the measured centre, were 2.01 eV too high (62%). Against 46 measured levels of main-group defects in bulk crystals, placed in the middle of such stacks' channels, HSE06 gave a value for 43, and was 0.13 eV off on average (7% of the gap). That missed our marks, but beat predicting no change between like cases. Against 24 measured levels of transition metals placed likewise, HSE06 was 0.18 eV off on average (13% of the gap). That passed our check. Against 9 measured levels in insulators, which are less surely assigned, HSE06 gave a value for 7, and was 0.54 eV off on average (8% of the insulator's calculated gap), mostly too low. That missed our marks, but beat predicting no change between like cases. Against 36 measured valence offsets at insulators, HSE06 was 0.73 eV off on average (36% of their size), mostly too low. That missed our marks, but beat predicting no change between like cases. HSE06's isotropic hyperfine couplings were a median of 22% from 9 measured ones. That missed our marks, but beat predicting no change between like cases. No vacancy was annealed. An ionic glass can close up around an ionised one, so charge +2 may reach lower forms, which would raise its levels. In two bulk cells of amorphous IGZO, anneals gained 0.5 to 0.9 eV, though much of that may have been the glass's own ageing."], "members": [{"member": "5.5 Å into the amorphous HfO₂ from interface 2, amorphous InGaZn₄O₇ over amorphous HfO₂ (at O72, which was bonded to four Hf)", "note": "In r²SCAN charge +2 lies 1.50 eV lower, by its relaxation alone, once the defect has moved to a site nearby, which isn't counted here. A cell of twice the area moves HSE06's energy of charge +2 by -0.21 eV, so the values aren't converged to better than that. In a cell of twice the area, charge 0 ended with carriers in the bands, and with the stack rearranged far from the defect, so it may be bound only by the small cell.", "HSE06": 3.94, "HISS": 4.54, "TASK": 3.31}, {"member": "3.1 Å into the amorphous HfO₂ from interface 2, amorphous InGaZn₄O₇ over amorphous HfO₂ (at O206, which was bonded to three Hf and one Zn)", "note": "In r²SCAN charge +2 lies 1.31 eV lower, by its relaxation alone, once the defect has moved to a site nearby, which isn't counted here. A cell of twice the area moves HSE06's energy of charge +2 by +0.19 eV, so the values aren't converged to better than that.", "HSE06": 3.82, "HISS": 4.39, "TASK": 3.35}, {"member": "2.0 Å into the amorphous InGaZn₄O₇ from interface 2, amorphous InGaZn₄O₇ over amorphous HfO₂ (at O249, which was bonded to two Zn, one Ga and one In)", "note": "In HSE06's charge +2 a neighbouring O has moved into the vacant site and left its own, which makes another defect. So a level between such a charge and another joins two different defects. In HSE06 these atoms have left their sites in the clean stack, by up to 2.7 Å: in charge +2, Zn45 and Zn65; in charge +1 and 0, Zn45. The energies and levels of such a charge include that rearrangement. In charge +2 and +1 the atoms ended in different forms in HSE06 and r²SCAN, so part of their difference is one of structure. In HSE06's charge +1 the atoms that have moved or rebonded reach nearly or right across the cell, so that form may need its own periodic images. ", "HSE06": 2.81, "HISS": 3.5, "TASK": 1.86, "r²SCAN": 1.8}, {"member": "2.9 Å into the amorphous InGaZn₄O₇ from interface 2, amorphous InGaZn₄O₇ over amorphous HfO₂ (at O193, which was bonded to three Zn and one Ga)", "HSE06": 3.01, "HISS": 3.62, "TASK": 2.3, "r²SCAN": 2.06}, {"member": "4.0 Å into the amorphous InGaZn₄O₇ from interface 2, amorphous InGaZn₄O₇ over amorphous HfO₂ (at O93, which was bonded to two Zn and one Ga)", "note": "In HSE06 these atoms have left their sites in the clean stack, by up to 2.6 Å: in charge +2, Ga1 and Zn47. The energies and levels of such a charge include that rearrangement. In HSE06's charge +2 the stack has rebonded well beyond the defect, and an atom over 5 Å away has moved by over 1 Å. Its energy and levels include that rearrangement. A cell of twice the area moves HSE06's energy of charge +2 by +0.24 eV, so the values aren't converged to better than that.", "HSE06": 2.7, "HISS": 3.3, "TASK": 1.79, "r²SCAN": 1.76}, {"member": "5.1 Å into the amorphous InGaZn₄O₇ from interface 2, amorphous InGaZn₄O₇ over amorphous HfO₂ (at O221, which was bonded to two Ga and two Zn)", "note": "In HSE06's charge +2 and +1 every held start rebonded, so that the defect left the site at which it was made, or spread into the glass. A level to a charge that stayed includes that rearrangement, which needn't be undone when the carrier returns. In charge +1 and 0 the atoms ended in different forms in HSE06 and r²SCAN, so part of their difference is one of structure.", "HSE06": 3.07, "HISS": 3.74, "TASK": 2.2, "r²SCAN": 2.06}, {"member": "6.6 Å into the amorphous InGaZn₄O₇ from interface 2, amorphous InGaZn₄O₇ over amorphous HfO₂ (at O102, which was bonded to two Zn, one Ga and one In)", "HSE06": 2.56, "HISS": 3.19, "TASK": 1.67, "r²SCAN": 1.63}], "agreement": {"margin": 0.05, "HISS against HSE06": {"on_each_member's_sign": {"agree": 7, "disagree": 0}, "on_each_pair's_order": {"agree": 21, "disagree": 0}, "mean_difference": 0.624, "mean_absolute_difference_as_percent_of_the_mean_size": 19.9, "mean_absolute_difference_in_changes_between_members_as_percent_of_their_mean_size": 8.0}, "TASK against HSE06": {"on_each_member's_sign": {"agree": 7, "disagree": 0}, "on_each_pair's_order": {"agree": 19, "disagree": 1, "too_close_to_tell": 1}, "mean_difference": -0.776, "mean_absolute_difference_as_percent_of_the_mean_size": 24.8, "mean_absolute_difference_in_changes_between_members_as_percent_of_their_mean_size": 32.8}, "r²SCAN against HSE06": {"on_each_member's_sign": {"agree": 5, "disagree": 0}, "on_each_pair's_order": {"agree": 8, "disagree": 0, "too_close_to_tell": 2}, "mean_difference": -0.968, "mean_absolute_difference_as_percent_of_the_mean_size": 34.2, "mean_absolute_difference_in_changes_between_members_as_percent_of_their_mean_size": 17.3}}}, {"quantity": "the formation energy of charge +2, in eV, with atoms exchanged with their elements and the Fermi level at the valence edge of amorphous InGaZn₄O₇", "methods_and_checks": ["Plane-wave PAW DFT, with waves that fade out about a cutoff of 510 eV and end at 561, the one k-point (¼, ¼, ¼) and 0.01 eV of Gaussian smearing. The meta-GGA r²SCAN and the screened hybrid HSE06 each relaxed all the atoms, at a fixed lattice. Each cell is a periodic stack of 200 to 350 atoms or so, and a charge's images are corrected for in a model of layered dielectrics. Each charge has the lowest form that a search found near that site with the charge kept at the defect. Where a level lies outside the stack's gap, one of its charges is only metastable, and may lie several eV over a form that gives its carrier to the bands. A layer's band edges are calculated apart, in the same functional on a k-mesh, and lined up by the potential at its inner atoms. They are the bulk material's, and lack a thin layer's confinement, though a monolayer's are those of the lone sheet. A crystal's have r²SCAN's shift from spin–orbit coupling, which nothing else has, and a glass's lie in the tails of its bands. Against 10 measured levels of dangling bonds at Si and SiC under SiO₂, HSE06 was 0.58 eV off on average (28% of the gap). That failed our check, as it did no better between like cases than predicting no change. On Si its +1/0 levels were on average 0.31 eV too low (28%), and its 0/−1 levels 0.13 eV too high (12%). On SiC those of a C adatom over a second-layer C, which may not be the measured centre, were 2.01 eV too high (62%). Against 46 measured levels of main-group defects in bulk crystals, placed in the middle of such stacks' channels, HSE06 gave a value for 43, and was 0.13 eV off on average (7% of the gap). That missed our marks, but beat predicting no change between like cases. Against 24 measured levels of transition metals placed likewise, HSE06 was 0.18 eV off on average (13% of the gap). That passed our check. Against 9 measured levels in insulators, which are less surely assigned, HSE06 gave a value for 7, and was 0.54 eV off on average (8% of the insulator's calculated gap), mostly too low. That missed our marks, but beat predicting no change between like cases. Against 36 measured valence offsets at insulators, HSE06 was 0.73 eV off on average (36% of their size), mostly too low. That missed our marks, but beat predicting no change between like cases. HSE06's isotropic hyperfine couplings were a median of 22% from 9 measured ones. That missed our marks, but beat predicting no change between like cases. No vacancy was annealed. An ionic glass can close up around an ionised one, so charge +2 may reach lower forms, which would raise its levels. In two bulk cells of amorphous IGZO, anneals gained 0.5 to 0.9 eV, though much of that may have been the glass's own ageing."], "members": [{"member": "5.5 Å into the amorphous HfO₂ from interface 2, amorphous InGaZn₄O₇ over amorphous HfO₂ (at O72, which was bonded to four Hf)", "note": "In r²SCAN charge +2 lies 1.50 eV lower, by its relaxation alone, once the defect has moved to a site nearby, which isn't counted here. A cell of twice the area moves HSE06's energy of charge +2 by -0.21 eV, so the values aren't converged to better than that. In a cell of twice the area, charge 0 ended with carriers in the bands, and with the stack rearranged far from the defect, so it may be bound only by the small cell.", "HSE06": -1.84, "HISS": -2.56, "r²SCAN": 0.18}, {"member": "4.3 Å into the amorphous HfO₂ from interface 2, amorphous InGaZn₄O₇ over amorphous HfO₂ (at O247, which was bonded to four Hf)", "note": "In HSE06's charge +2 the atoms that have moved or rebonded reach nearly or right across the cell, so that form may need its own periodic images. ", "HSE06": -2.29, "HISS": -2.99}, {"member": "3.1 Å into the amorphous HfO₂ from interface 2, amorphous InGaZn₄O₇ over amorphous HfO₂ (at O206, which was bonded to three Hf and one Zn)", "note": "In r²SCAN charge +2 lies 1.31 eV lower, by its relaxation alone, once the defect has moved to a site nearby, which isn't counted here. A cell of twice the area moves HSE06's energy of charge +2 by +0.19 eV, so the values aren't converged to better than that.", "HSE06": -2.03, "HISS": -2.71, "r²SCAN": 0.03}, {"member": "1.8 Å into the amorphous HfO₂ from interface 2, amorphous InGaZn₄O₇ over amorphous HfO₂ (at O108, which was bonded to three Hf)", "note": "In HSE06's charge +2 every held start rebonded, so that the defect left the site at which it was made, or spread into the glass. In charge +2 the atoms ended in different forms in HSE06 and r²SCAN, so part of their difference is one of structure.", "HSE06": -2.82, "HISS": -3.6}, {"member": "0.8 Å into the amorphous HfO₂ from interface 2, amorphous InGaZn₄O₇ over amorphous HfO₂ (at O209, which was bonded to three Hf)", "note": "In HSE06's charge +2 every held start rebonded, so that the defect left the site at which it was made, or spread into the glass. A cell of twice the area moves HSE06's energy of charge +2 by +0.15 eV, so the values aren't converged to better than that. In a cell of twice the area, charge +2 relaxed to other bonds, which is part of its change there.", "HSE06": -2.41, "HISS": -3.05, "r²SCAN": -0.38}, {"member": "0.1 Å into the amorphous InGaZn₄O₇ from interface 2, amorphous InGaZn₄O₇ over amorphous HfO₂ (at O188, which was bonded to two Hf and one Zn)", "HSE06": -2.24, "HISS": -2.92, "r²SCAN": -0.2}, {"member": "0.9 Å into the amorphous InGaZn₄O₇ from interface 2, amorphous InGaZn₄O₇ over amorphous HfO₂ (at O257, which was bonded to two Zn, one Hf and one In)", "note": "In r²SCAN charge +2 lies 3.14 eV lower, by its relaxation alone, once the defect has moved to a site nearby, which isn't counted here. In HSE06's charge +2 the atoms that have moved or rebonded reach nearly or right across the cell, so that form may need its own periodic images. ", "HSE06": 0.34, "HISS": -0.35, "r²SCAN": 2.35}, {"member": "2.0 Å into the amorphous InGaZn₄O₇ from interface 2, amorphous InGaZn₄O₇ over amorphous HfO₂ (at O249, which was bonded to two Zn, one Ga and one In)", "note": "In HSE06's charge +2 a neighbouring O has moved into the vacant site and left its own, which makes another defect. So a level between such a charge and another joins two different defects. In HSE06 these atoms have left their sites in the clean stack, by up to 2.7 Å: in charge +2, Zn45 and Zn65; in charge +1 and 0, Zn45. The energies and levels of such a charge include that rearrangement. In charge +2 and +1 the atoms ended in different forms in HSE06 and r²SCAN, so part of their difference is one of structure. In HSE06's charge +1 the atoms that have moved or rebonded reach nearly or right across the cell, so that form may need its own periodic images. ", "HSE06": -1.88, "HISS": -2.85, "r²SCAN": 0.27}, {"member": "2.9 Å into the amorphous InGaZn₄O₇ from interface 2, amorphous InGaZn₄O₇ over amorphous HfO₂ (at O193, which was bonded to three Zn and one Ga)", "HSE06": -2.33, "HISS": -3.08}, {"member": "4.0 Å into the amorphous InGaZn₄O₇ from interface 2, amorphous InGaZn₄O₇ over amorphous HfO₂ (at O93, which was bonded to two Zn and one Ga)", "note": "In HSE06 these atoms have left their sites in the clean stack, by up to 2.6 Å: in charge +2, Ga1 and Zn47. The energies and levels of such a charge include that rearrangement. In HSE06's charge +2 the stack has rebonded well beyond the defect, and an atom over 5 Å away has moved by over 1 Å. Its energy and levels include that rearrangement. A cell of twice the area moves HSE06's energy of charge +2 by +0.24 eV, so the values aren't converged to better than that.", "HSE06": -2.11, "HISS": -2.86, "r²SCAN": -0.02}, {"member": "5.1 Å into the amorphous InGaZn₄O₇ from interface 2, amorphous InGaZn₄O₇ over amorphous HfO₂ (at O221, which was bonded to two Ga and two Zn)", "note": "In HSE06's charge +2 and +1 every held start rebonded, so that the defect left the site at which it was made, or spread into the glass. A level to a charge that stayed includes that rearrangement, which needn't be undone when the carrier returns. In charge +1 and 0 the atoms ended in different forms in HSE06 and r²SCAN, so part of their difference is one of structure.", "HSE06": -1.98, "HISS": -2.92}, {"member": "6.6 Å into the amorphous InGaZn₄O₇ from interface 2, amorphous InGaZn₄O₇ over amorphous HfO₂ (at O102, which was bonded to two Zn, one Ga and one In)", "HISS": -2.05}]}, {"quantity": "the formation energy of charge 0, in eV, with atoms exchanged with their elements", "methods_and_checks": ["Plane-wave PAW DFT, with waves that fade out about a cutoff of 510 eV and end at 561, the one k-point (¼, ¼, ¼) and 0.01 eV of Gaussian smearing. The meta-GGA r²SCAN and the screened hybrid HSE06 each relaxed all the atoms, at a fixed lattice. Each cell is a periodic stack of 200 to 350 atoms or so, and a charge's images are corrected for in a model of layered dielectrics. Each charge has the lowest form that a search found near that site with the charge kept at the defect. Where a level lies outside the stack's gap, one of its charges is only metastable, and may lie several eV over a form that gives its carrier to the bands. A layer's band edges are calculated apart, in the same functional on a k-mesh, and lined up by the potential at its inner atoms. They are the bulk material's, and lack a thin layer's confinement, though a monolayer's are those of the lone sheet. A crystal's have r²SCAN's shift from spin–orbit coupling, which nothing else has, and a glass's lie in the tails of its bands. Against 10 measured levels of dangling bonds at Si and SiC under SiO₂, HSE06 was 0.58 eV off on average (28% of the gap). That failed our check, as it did no better between like cases than predicting no change. On Si its +1/0 levels were on average 0.31 eV too low (28%), and its 0/−1 levels 0.13 eV too high (12%). On SiC those of a C adatom over a second-layer C, which may not be the measured centre, were 2.01 eV too high (62%). Against 46 measured levels of main-group defects in bulk crystals, placed in the middle of such stacks' channels, HSE06 gave a value for 43, and was 0.13 eV off on average (7% of the gap). That missed our marks, but beat predicting no change between like cases. Against 24 measured levels of transition metals placed likewise, HSE06 was 0.18 eV off on average (13% of the gap). That passed our check. Against 9 measured levels in insulators, which are less surely assigned, HSE06 gave a value for 7, and was 0.54 eV off on average (8% of the insulator's calculated gap), mostly too low. That missed our marks, but beat predicting no change between like cases. Against 36 measured valence offsets at insulators, HSE06 was 0.73 eV off on average (36% of their size), mostly too low. That missed our marks, but beat predicting no change between like cases. HSE06's isotropic hyperfine couplings were a median of 22% from 9 measured ones. That missed our marks, but beat predicting no change between like cases. No vacancy was annealed. An ionic glass can close up around an ionised one, so charge +2 may reach lower forms, which would raise its levels. In two bulk cells of amorphous IGZO, anneals gained 0.5 to 0.9 eV, though much of that may have been the glass's own ageing."], "members": [{"member": "5.5 Å into the amorphous HfO₂ from interface 2, amorphous InGaZn₄O₇ over amorphous HfO₂ (at O72, which was bonded to four Hf)", "note": "In r²SCAN charge +2 lies 1.50 eV lower, by its relaxation alone, once the defect has moved to a site nearby, which isn't counted here. A cell of twice the area moves HSE06's energy of charge +2 by -0.21 eV, so the values aren't converged to better than that. In a cell of twice the area, charge 0 ended with carriers in the bands, and with the stack rearranged far from the defect, so it may be bound only by the small cell.", "HSE06": 6.05, "HISS": 6.52}, {"member": "3.1 Å into the amorphous HfO₂ from interface 2, amorphous InGaZn₄O₇ over amorphous HfO₂ (at O206, which was bonded to three Hf and one Zn)", "note": "In r²SCAN charge +2 lies 1.31 eV lower, by its relaxation alone, once the defect has moved to a site nearby, which isn't counted here. A cell of twice the area moves HSE06's energy of charge +2 by +0.19 eV, so the values aren't converged to better than that.", "HSE06": 5.62, "HISS": 6.07}, {"member": "0.9 Å into the amorphous InGaZn₄O₇ from interface 2, amorphous InGaZn₄O₇ over amorphous HfO₂ (at O257, which was bonded to two Zn, one Hf and one In)", "note": "In r²SCAN charge +2 lies 3.14 eV lower, by its relaxation alone, once the defect has moved to a site nearby, which isn't counted here. In HSE06's charge +2 the atoms that have moved or rebonded reach nearly or right across the cell, so that form may need its own periodic images. ", "HSE06": 3.56, "HISS": 3.91, "r²SCAN": 3.8}, {"member": "2.0 Å into the amorphous InGaZn₄O₇ from interface 2, amorphous InGaZn₄O₇ over amorphous HfO₂ (at O249, which was bonded to two Zn, one Ga and one In)", "note": "In HSE06's charge +2 a neighbouring O has moved into the vacant site and left its own, which makes another defect. So a level between such a charge and another joins two different defects. In HSE06 these atoms have left their sites in the clean stack, by up to 2.7 Å: in charge +2, Zn45 and Zn65; in charge +1 and 0, Zn45. The energies and levels of such a charge include that rearrangement. In charge +2 and +1 the atoms ended in different forms in HSE06 and r²SCAN, so part of their difference is one of structure. In HSE06's charge +1 the atoms that have moved or rebonded reach nearly or right across the cell, so that form may need its own periodic images. ", "HSE06": 3.74, "HISS": 4.15, "r²SCAN": 3.87}, {"member": "2.9 Å into the amorphous InGaZn₄O₇ from interface 2, amorphous InGaZn₄O₇ over amorphous HfO₂ (at O193, which was bonded to three Zn and one Ga)", "HSE06": 3.69, "HISS": 4.15, "r²SCAN": 3.87}, {"member": "4.0 Å into the amorphous InGaZn₄O₇ from interface 2, amorphous InGaZn₄O₇ over amorphous HfO₂ (at O93, which was bonded to two Zn and one Ga)", "note": "In HSE06 these atoms have left their sites in the clean stack, by up to 2.6 Å: in charge +2, Ga1 and Zn47. The energies and levels of such a charge include that rearrangement. In HSE06's charge +2 the stack has rebonded well beyond the defect, and an atom over 5 Å away has moved by over 1 Å. Its energy and levels include that rearrangement. A cell of twice the area moves HSE06's energy of charge +2 by +0.24 eV, so the values aren't converged to better than that.", "HSE06": 3.3, "HISS": 3.74, "r²SCAN": 3.5}, {"member": "5.1 Å into the amorphous InGaZn₄O₇ from interface 2, amorphous InGaZn₄O₇ over amorphous HfO₂ (at O221, which was bonded to two Ga and two Zn)", "note": "In HSE06's charge +2 and +1 every held start rebonded, so that the defect left the site at which it was made, or spread into the glass. A level to a charge that stayed includes that rearrangement, which needn't be undone when the carrier returns. In charge +1 and 0 the atoms ended in different forms in HSE06 and r²SCAN, so part of their difference is one of structure.", "HSE06": 4.16, "HISS": 4.55, "r²SCAN": 4.34}, {"member": "6.6 Å into the amorphous InGaZn₄O₇ from interface 2, amorphous InGaZn₄O₇ over amorphous HfO₂ (at O102, which was bonded to two Zn, one Ga and one In)", "HSE06": 3.9, "HISS": 4.33, "r²SCAN": 4.11}], "agreement": {"margin": 0.05, "all methods": {"on_each_member's_sign": {"agree": 8, "disagree": 0}, "on_each_pair's_order": {"agree": 27, "disagree": 0, "too_close_to_tell": 1}}, "HISS against HSE06": {"on_each_member's_sign": {"agree": 8, "disagree": 0}, "on_each_pair's_order": {"agree": 27, "disagree": 0, "too_close_to_tell": 1}, "mean_difference": 0.425, "mean_absolute_difference_as_percent_of_the_mean_size": 10.0, "mean_absolute_difference_in_changes_between_members_as_percent_of_their_mean_size": 4.2}, "r²SCAN against HSE06": {"on_each_member's_sign": {"agree": 6, "disagree": 0}, "on_each_pair's_order": {"agree": 14, "disagree": 0, "too_close_to_tell": 1}, "mean_difference": 0.19, "mean_absolute_difference_as_percent_of_the_mean_size": 5.1, "mean_absolute_difference_in_changes_between_members_as_percent_of_their_mean_size": 12.3}}}, {"quantity": "the level +2/+1, in eV over the valence edge of amorphous InGaZn₄O₇", "methods_and_checks": ["Plane-wave PAW DFT, with waves that fade out about a cutoff of 510 eV and end at 561, the one k-point (¼, ¼, ¼) and 0.01 eV of Gaussian smearing. The meta-GGA r²SCAN and the screened hybrid HSE06 each relaxed all the atoms, at a fixed lattice. Each cell is a periodic stack of 200 to 350 atoms or so, and a charge's images are corrected for in a model of layered dielectrics. Each charge has the lowest form that a search found near that site with the charge kept at the defect. Where a level lies outside the stack's gap, one of its charges is only metastable, and may lie several eV over a form that gives its carrier to the bands. A layer's band edges are calculated apart, in the same functional on a k-mesh, and lined up by the potential at its inner atoms. They are the bulk material's, and lack a thin layer's confinement, though a monolayer's are those of the lone sheet. A crystal's have r²SCAN's shift from spin–orbit coupling, which nothing else has, and a glass's lie in the tails of its bands. Against 10 measured levels of dangling bonds at Si and SiC under SiO₂, HSE06 was 0.58 eV off on average (28% of the gap). That failed our check, as it did no better between like cases than predicting no change. On Si its +1/0 levels were on average 0.31 eV too low (28%), and its 0/−1 levels 0.13 eV too high (12%). On SiC those of a C adatom over a second-layer C, which may not be the measured centre, were 2.01 eV too high (62%). Against 46 measured levels of main-group defects in bulk crystals, placed in the middle of such stacks' channels, HSE06 gave a value for 43, and was 0.13 eV off on average (7% of the gap). That missed our marks, but beat predicting no change between like cases. Against 24 measured levels of transition metals placed likewise, HSE06 was 0.18 eV off on average (13% of the gap). That passed our check. Against 9 measured levels in insulators, which are less surely assigned, HSE06 gave a value for 7, and was 0.54 eV off on average (8% of the insulator's calculated gap), mostly too low. That missed our marks, but beat predicting no change between like cases. Against 36 measured valence offsets at insulators, HSE06 was 0.73 eV off on average (36% of their size), mostly too low. That missed our marks, but beat predicting no change between like cases. HSE06's isotropic hyperfine couplings were a median of 22% from 9 measured ones. That missed our marks, but beat predicting no change between like cases. No vacancy was annealed. An ionic glass can close up around an ionised one, so charge +2 may reach lower forms, which would raise its levels. In two bulk cells of amorphous IGZO, anneals gained 0.5 to 0.9 eV, though much of that may have been the glass's own ageing."], "members": [{"member": "3.1 Å into the amorphous HfO₂ from interface 2, amorphous InGaZn₄O₇ over amorphous HfO₂ (at O206, which was bonded to three Hf and one Zn)", "note": "In HSE06 these two charges are never the lowest together. In r²SCAN charge +2 lies 1.31 eV lower, by its relaxation alone, once the defect has moved to a site nearby, which isn't counted here. A cell of twice the area moves HSE06's energy of charge +2 by +0.19 eV, so the values aren't converged to better than that.", "HSE06": 4.04, "HISS": 4.54, "TASK": 3.7}, {"member": "0.9 Å into the amorphous InGaZn₄O₇ from interface 2, amorphous InGaZn₄O₇ over amorphous HfO₂ (at O257, which was bonded to two Zn, one Hf and one In)", "note": "In r²SCAN charge +2 lies 3.14 eV lower, by its relaxation alone, once the defect has moved to a site nearby, which isn't counted here. In HSE06's charge +2 the atoms that have moved or rebonded reach nearly or right across the cell, so that form may need its own periodic images. ", "HSE06": 1.51, "HISS": 2.06, "TASK": 0.42, "r²SCAN": 0.57}, {"member": "2.0 Å into the amorphous InGaZn₄O₇ from interface 2, amorphous InGaZn₄O₇ over amorphous HfO₂ (at O249, which was bonded to two Zn, one Ga and one In)", "note": "In HSE06 these two charges are never the lowest together. In HSE06's charge +2 a neighbouring O has moved into the vacant site and left its own, which makes another defect. So a level between such a charge and another joins two different defects. In HSE06 these atoms have left their sites in the clean stack, by up to 2.7 Å: in charge +2, Zn45 and Zn65; in charge +1 and 0, Zn45. The energies and levels of such a charge include that rearrangement. In charge +2 and +1 the atoms ended in different forms in HSE06 and r²SCAN, so part of their difference is one of structure. In HSE06's charge +1 the atoms that have moved or rebonded reach nearly or right across the cell, so that form may need its own periodic images. ", "HSE06": 3.69, "HISS": 4.56, "TASK": 2.76, "r²SCAN": 2.6}, {"member": "2.9 Å into the amorphous InGaZn₄O₇ from interface 2, amorphous InGaZn₄O₇ over amorphous HfO₂ (at O193, which was bonded to three Zn and one Ga)", "note": "In HSE06 these two charges are never the lowest together.", "HSE06": 3.23, "HISS": 3.84, "TASK": 2.49}, {"member": "4.0 Å into the amorphous InGaZn₄O₇ from interface 2, amorphous InGaZn₄O₇ over amorphous HfO₂ (at O93, which was bonded to two Zn and one Ga)", "note": "In HSE06 these two charges are never the lowest together. In HSE06 these atoms have left their sites in the clean stack, by up to 2.6 Å: in charge +2, Ga1 and Zn47. The energies and levels of such a charge include that rearrangement. In HSE06's charge +2 the stack has rebonded well beyond the defect, and an atom over 5 Å away has moved by over 1 Å. Its energy and levels include that rearrangement. A cell of twice the area moves HSE06's energy of charge +2 by +0.24 eV, so the values aren't converged to better than that.", "HSE06": 3.21, "HISS": 3.85, "TASK": 2.07, "r²SCAN": 2.16}, {"member": "5.1 Å into the amorphous InGaZn₄O₇ from interface 2, amorphous InGaZn₄O₇ over amorphous HfO₂ (at O221, which was bonded to two Ga and two Zn)", "note": "In HSE06 these two charges are never the lowest together. In HSE06's charge +2 and +1 every held start rebonded, so that the defect left the site at which it was made, or spread into the glass. A level to a charge that stayed includes that rearrangement, which needn't be undone when the carrier returns. In charge +1 and 0 the atoms ended in different forms in HSE06 and r²SCAN, so part of their difference is one of structure.", "HSE06": 4.37, "HISS": 5.04, "TASK": 3.59, "r²SCAN": 3.35}, {"member": "6.6 Å into the amorphous InGaZn₄O₇ from interface 2, amorphous InGaZn₄O₇ over amorphous HfO₂ (at O102, which was bonded to two Zn, one Ga and one In)", "note": "In HSE06 these two charges are never the lowest together.", "HSE06": 3.14, "HISS": 3.73, "TASK": 2.28, "r²SCAN": 2.19}], "agreement": {"margin": 0.05, "HISS against HSE06": {"on_each_member's_sign": {"agree": 7, "disagree": 0}, "on_each_pair's_order": {"agree": 19, "disagree": 0, "too_close_to_tell": 2}, "mean_difference": 0.633, "mean_absolute_difference_as_percent_of_the_mean_size": 19.1, "mean_absolute_difference_in_changes_between_members_as_percent_of_their_mean_size": 12.9}, "TASK against HSE06": {"on_each_member's_sign": {"agree": 7, "disagree": 0}, "on_each_pair's_order": {"agree": 18, "disagree": 2, "too_close_to_tell": 1}, "mean_absolute_difference_as_percent_of_the_mean_size": 25.4, "mean_absolute_difference_in_changes_between_members_as_percent_of_their_mean_size": 29.9}, "r²SCAN against HSE06": {"on_each_member's_sign": {"agree": 5, "disagree": 0}, "on_each_pair's_order": {"agree": 9, "disagree": 0, "too_close_to_tell": 1}, "mean_difference": -1.01, "mean_absolute_difference_as_percent_of_the_mean_size": 31.7, "mean_absolute_difference_in_changes_between_members_as_percent_of_their_mean_size": 6.4}}}, {"quantity": "the level +1/0, in eV over the valence edge of amorphous InGaZn₄O₇", "methods_and_checks": ["Plane-wave PAW DFT, with waves that fade out about a cutoff of 510 eV and end at 561, the one k-point (¼, ¼, ¼) and 0.01 eV of Gaussian smearing. The meta-GGA r²SCAN and the screened hybrid HSE06 each relaxed all the atoms, at a fixed lattice. Each cell is a periodic stack of 200 to 350 atoms or so, and a charge's images are corrected for in a model of layered dielectrics. Each charge has the lowest form that a search found near that site with the charge kept at the defect. Where a level lies outside the stack's gap, one of its charges is only metastable, and may lie several eV over a form that gives its carrier to the bands. A layer's band edges are calculated apart, in the same functional on a k-mesh, and lined up by the potential at its inner atoms. They are the bulk material's, and lack a thin layer's confinement, though a monolayer's are those of the lone sheet. A crystal's have r²SCAN's shift from spin–orbit coupling, which nothing else has, and a glass's lie in the tails of its bands. Against 10 measured levels of dangling bonds at Si and SiC under SiO₂, HSE06 was 0.58 eV off on average (28% of the gap). That failed our check, as it did no better between like cases than predicting no change. On Si its +1/0 levels were on average 0.31 eV too low (28%), and its 0/−1 levels 0.13 eV too high (12%). On SiC those of a C adatom over a second-layer C, which may not be the measured centre, were 2.01 eV too high (62%). Against 46 measured levels of main-group defects in bulk crystals, placed in the middle of such stacks' channels, HSE06 gave a value for 43, and was 0.13 eV off on average (7% of the gap). That missed our marks, but beat predicting no change between like cases. Against 24 measured levels of transition metals placed likewise, HSE06 was 0.18 eV off on average (13% of the gap). That passed our check. Against 9 measured levels in insulators, which are less surely assigned, HSE06 gave a value for 7, and was 0.54 eV off on average (8% of the insulator's calculated gap), mostly too low. That missed our marks, but beat predicting no change between like cases. Against 36 measured valence offsets at insulators, HSE06 was 0.73 eV off on average (36% of their size), mostly too low. That missed our marks, but beat predicting no change between like cases. HSE06's isotropic hyperfine couplings were a median of 22% from 9 measured ones. That missed our marks, but beat predicting no change between like cases. No vacancy was annealed. An ionic glass can close up around an ionised one, so charge +2 may reach lower forms, which would raise its levels. In two bulk cells of amorphous IGZO, anneals gained 0.5 to 0.9 eV, though much of that may have been the glass's own ageing."], "members": [{"member": "3.1 Å into the amorphous HfO₂ from interface 2, amorphous InGaZn₄O₇ over amorphous HfO₂ (at O206, which was bonded to three Hf and one Zn)", "note": "In HSE06 these two charges are never the lowest together. In r²SCAN charge +2 lies 1.31 eV lower, by its relaxation alone, once the defect has moved to a site nearby, which isn't counted here. A cell of twice the area moves HSE06's energy of charge +2 by +0.19 eV, so the values aren't converged to better than that.", "HSE06": 3.61, "HISS": 4.23, "TASK": 3.0}, {"member": "0.9 Å into the amorphous InGaZn₄O₇ from interface 2, amorphous InGaZn₄O₇ over amorphous HfO₂ (at O257, which was bonded to two Zn, one Hf and one In)", "note": "In r²SCAN charge +2 lies 3.14 eV lower, by its relaxation alone, once the defect has moved to a site nearby, which isn't counted here. In HSE06's charge +2 the atoms that have moved or rebonded reach nearly or right across the cell, so that form may need its own periodic images. ", "HSE06": 1.71, "HISS": 2.2, "TASK": 1.03, "r²SCAN": 0.88}, {"member": "2.0 Å into the amorphous InGaZn₄O₇ from interface 2, amorphous InGaZn₄O₇ over amorphous HfO₂ (at O249, which was bonded to two Zn, one Ga and one In)", "note": "In HSE06 these two charges are never the lowest together. In HSE06's charge +2 a neighbouring O has moved into the vacant site and left its own, which makes another defect. So a level between such a charge and another joins two different defects. In HSE06 these atoms have left their sites in the clean stack, by up to 2.7 Å: in charge +2, Zn45 and Zn65; in charge +1 and 0, Zn45. The energies and levels of such a charge include that rearrangement. In charge +2 and +1 the atoms ended in different forms in HSE06 and r²SCAN, so part of their difference is one of structure. In HSE06's charge +1 the atoms that have moved or rebonded reach nearly or right across the cell, so that form may need its own periodic images. ", "HSE06": 1.93, "HISS": 2.44, "TASK": 0.97, "r²SCAN": 1.01}, {"member": "2.9 Å into the amorphous InGaZn₄O₇ from interface 2, amorphous InGaZn₄O₇ over amorphous HfO₂ (at O193, which was bonded to three Zn and one Ga)", "note": "In HSE06 these two charges are never the lowest together.", "HSE06": 2.78, "HISS": 3.39, "TASK": 2.11}, {"member": "4.0 Å into the amorphous InGaZn₄O₇ from interface 2, amorphous InGaZn₄O₇ over amorphous HfO₂ (at O93, which was bonded to two Zn and one Ga)", "note": "In HSE06 these two charges are never the lowest together. In HSE06 these atoms have left their sites in the clean stack, by up to 2.6 Å: in charge +2, Ga1 and Zn47. The energies and levels of such a charge include that rearrangement. In HSE06's charge +2 the stack has rebonded well beyond the defect, and an atom over 5 Å away has moved by over 1 Å. Its energy and levels include that rearrangement. A cell of twice the area moves HSE06's energy of charge +2 by +0.24 eV, so the values aren't converged to better than that.", "HSE06": 2.2, "HISS": 2.75, "TASK": 1.51, "r²SCAN": 1.35}, {"member": "5.1 Å into the amorphous InGaZn₄O₇ from interface 2, amorphous InGaZn₄O₇ over amorphous HfO₂ (at O221, which was bonded to two Ga and two Zn)", "note": "In HSE06 these two charges are never the lowest together. In HSE06's charge +2 and +1 every held start rebonded, so that the defect left the site at which it was made, or spread into the glass. A level to a charge that stayed includes that rearrangement, which needn't be undone when the carrier returns. In charge +1 and 0 the atoms ended in different forms in HSE06 and r²SCAN, so part of their difference is one of structure.", "HSE06": 1.77, "HISS": 2.43, "TASK": 0.82, "r²SCAN": 0.77}, {"member": "6.6 Å into the amorphous InGaZn₄O₇ from interface 2, amorphous InGaZn₄O₇ over amorphous HfO₂ (at O102, which was bonded to two Zn, one Ga and one In)", "note": "In HSE06 these two charges are never the lowest together.", "HSE06": 1.97, "HISS": 2.66, "TASK": 1.06, "r²SCAN": 1.08}], "agreement": {"margin": 0.05, "HISS against HSE06": {"on_each_member's_sign": {"agree": 7, "disagree": 0}, "on_each_pair's_order": {"agree": 19, "disagree": 0, "too_close_to_tell": 2}, "mean_difference": 0.59, "mean_absolute_difference_as_percent_of_the_mean_size": 25.9, "mean_absolute_difference_in_changes_between_members_as_percent_of_their_mean_size": 12.1}, "TASK against HSE06": {"on_each_member's_sign": {"agree": 7, "disagree": 0}, "on_each_pair's_order": {"agree": 17, "disagree": 2, "too_close_to_tell": 2}, "mean_difference": -0.781, "mean_absolute_difference_as_percent_of_the_mean_size": 34.3, "mean_absolute_difference_in_changes_between_members_as_percent_of_their_mean_size": 23.0}, "r²SCAN against HSE06": {"on_each_member's_sign": {"agree": 5, "disagree": 0}, "on_each_pair's_order": {"agree": 8, "disagree": 1, "too_close_to_tell": 1}, "mean_difference": -0.898, "mean_absolute_difference_as_percent_of_the_mean_size": 46.9, "mean_absolute_difference_in_changes_between_members_as_percent_of_their_mean_size": 34.7}}}, {"quantity": "the formation energy of charge +1, in eV, with atoms exchanged with their elements and the Fermi level at the valence edge of amorphous InGaZn₄O₇", "methods_and_checks": ["Plane-wave PAW DFT, with waves that fade out about a cutoff of 510 eV and end at 561, the one k-point (¼, ¼, ¼) and 0.01 eV of Gaussian smearing. The meta-GGA r²SCAN and the screened hybrid HSE06 each relaxed all the atoms, at a fixed lattice. Each cell is a periodic stack of 200 to 350 atoms or so, and a charge's images are corrected for in a model of layered dielectrics. Each charge has the lowest form that a search found near that site with the charge kept at the defect. Where a level lies outside the stack's gap, one of its charges is only metastable, and may lie several eV over a form that gives its carrier to the bands. A layer's band edges are calculated apart, in the same functional on a k-mesh, and lined up by the potential at its inner atoms. They are the bulk material's, and lack a thin layer's confinement, though a monolayer's are those of the lone sheet. A crystal's have r²SCAN's shift from spin–orbit coupling, which nothing else has, and a glass's lie in the tails of its bands. Against 10 measured levels of dangling bonds at Si and SiC under SiO₂, HSE06 was 0.58 eV off on average (28% of the gap). That failed our check, as it did no better between like cases than predicting no change. On Si its +1/0 levels were on average 0.31 eV too low (28%), and its 0/−1 levels 0.13 eV too high (12%). On SiC those of a C adatom over a second-layer C, which may not be the measured centre, were 2.01 eV too high (62%). Against 46 measured levels of main-group defects in bulk crystals, placed in the middle of such stacks' channels, HSE06 gave a value for 43, and was 0.13 eV off on average (7% of the gap). That missed our marks, but beat predicting no change between like cases. Against 24 measured levels of transition metals placed likewise, HSE06 was 0.18 eV off on average (13% of the gap). That passed our check. Against 9 measured levels in insulators, which are less surely assigned, HSE06 gave a value for 7, and was 0.54 eV off on average (8% of the insulator's calculated gap), mostly too low. That missed our marks, but beat predicting no change between like cases. Against 36 measured valence offsets at insulators, HSE06 was 0.73 eV off on average (36% of their size), mostly too low. That missed our marks, but beat predicting no change between like cases. HSE06's isotropic hyperfine couplings were a median of 22% from 9 measured ones. That missed our marks, but beat predicting no change between like cases. No vacancy was annealed. An ionic glass can close up around an ionised one, so charge +2 may reach lower forms, which would raise its levels. In two bulk cells of amorphous IGZO, anneals gained 0.5 to 0.9 eV, though much of that may have been the glass's own ageing."], "members": [{"member": "3.1 Å into the amorphous HfO₂ from interface 2, amorphous InGaZn₄O₇ over amorphous HfO₂ (at O206, which was bonded to three Hf and one Zn)", "note": "In r²SCAN charge +2 lies 1.31 eV lower, by its relaxation alone, once the defect has moved to a site nearby, which isn't counted here. A cell of twice the area moves HSE06's energy of charge +2 by +0.19 eV, so the values aren't converged to better than that.", "HSE06": 2.01, "HISS": 1.83}, {"member": "0.9 Å into the amorphous InGaZn₄O₇ from interface 2, amorphous InGaZn₄O₇ over amorphous HfO₂ (at O257, which was bonded to two Zn, one Hf and one In)", "note": "In r²SCAN charge +2 lies 3.14 eV lower, by its relaxation alone, once the defect has moved to a site nearby, which isn't counted here. In HSE06's charge +2 the atoms that have moved or rebonded reach nearly or right across the cell, so that form may need its own periodic images. ", "HSE06": 1.85, "HISS": 1.71, "r²SCAN": 2.92}, {"member": "2.0 Å into the amorphous InGaZn₄O₇ from interface 2, amorphous InGaZn₄O₇ over amorphous HfO₂ (at O249, which was bonded to two Zn, one Ga and one In)", "note": "In HSE06's charge +2 a neighbouring O has moved into the vacant site and left its own, which makes another defect. So a level between such a charge and another joins two different defects. In HSE06 these atoms have left their sites in the clean stack, by up to 2.7 Å: in charge +2, Zn45 and Zn65; in charge +1 and 0, Zn45. The energies and levels of such a charge include that rearrangement. In charge +2 and +1 the atoms ended in different forms in HSE06 and r²SCAN, so part of their difference is one of structure. In HSE06's charge +1 the atoms that have moved or rebonded reach nearly or right across the cell, so that form may need its own periodic images. ", "HSE06": 1.81, "HISS": 1.71, "r²SCAN": 2.87}, {"member": "2.9 Å into the amorphous InGaZn₄O₇ from interface 2, amorphous InGaZn₄O₇ over amorphous HfO₂ (at O193, which was bonded to three Zn and one Ga)", "HSE06": 0.9, "HISS": 0.76}, {"member": "4.0 Å into the amorphous InGaZn₄O₇ from interface 2, amorphous InGaZn₄O₇ over amorphous HfO₂ (at O93, which was bonded to two Zn and one Ga)", "note": "In HSE06 these atoms have left their sites in the clean stack, by up to 2.6 Å: in charge +2, Ga1 and Zn47. The energies and levels of such a charge include that rearrangement. In HSE06's charge +2 the stack has rebonded well beyond the defect, and an atom over 5 Å away has moved by over 1 Å. Its energy and levels include that rearrangement. A cell of twice the area moves HSE06's energy of charge +2 by +0.24 eV, so the values aren't converged to better than that.", "HSE06": 1.1, "HISS": 0.99, "r²SCAN": 2.15}, {"member": "5.1 Å into the amorphous InGaZn₄O₇ from interface 2, amorphous InGaZn₄O₇ over amorphous HfO₂ (at O221, which was bonded to two Ga and two Zn)", "note": "In HSE06's charge +2 and +1 every held start rebonded, so that the defect left the site at which it was made, or spread into the glass. A level to a charge that stayed includes that rearrangement, which needn't be undone when the carrier returns. In charge +1 and 0 the atoms ended in different forms in HSE06 and r²SCAN, so part of their difference is one of structure.", "HSE06": 2.39, "HISS": 2.12, "r²SCAN": 3.57}, {"member": "6.6 Å into the amorphous InGaZn₄O₇ from interface 2, amorphous InGaZn₄O₇ over amorphous HfO₂ (at O102, which was bonded to two Zn, one Ga and one In)", "HSE06": 1.92, "HISS": 1.68, "r²SCAN": 3.03}], "agreement": {"margin": 0.05, "all methods": {"on_each_member's_sign": {"agree": 7, "disagree": 0}, "on_each_pair's_order": {"agree": 18, "disagree": 0, "too_close_to_tell": 3}}, "HISS against HSE06": {"on_each_member's_sign": {"agree": 7, "disagree": 0}, "on_each_pair's_order": {"agree": 18, "disagree": 0, "too_close_to_tell": 3}, "mean_difference": -0.169, "mean_absolute_difference_as_percent_of_the_mean_size": 9.8, "mean_absolute_difference_in_changes_between_members_as_percent_of_their_mean_size": 12.7}, "r²SCAN against HSE06": {"on_each_member's_sign": {"agree": 5, "disagree": 0}, "on_each_pair's_order": {"agree": 9, "disagree": 0, "too_close_to_tell": 1}, "mean_difference": 1.09, "mean_absolute_difference_as_percent_of_the_mean_size": 60.3, "mean_absolute_difference_in_changes_between_members_as_percent_of_their_mean_size": 11.5}}}]}